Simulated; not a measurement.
{"formula": "Sc4AsP2S", "space_group": "P2/m", "property": "electric field gradients and quadrupole couplings", "method": {"name": "r²SCAN", "program": "dft", "known_error": "In our tests on 74 crystals, 83 quadrupole couplings of various elements lay typically 10% from the measured ones, and within 25% four times in five, though small ones can be far off."}, "notes": ["The gradients are for atoms at rest. Vzz is the tensor's principal value of largest size. A coupling is the size of eQVzz/h, for the isotope's tabulated quadrupole moment Q (Stone, IAEA, INDC(NDS)-0833, 2021). A site's number counts its element's sites in the structure's order."], "caution": "Some of these results are doubtful; see the notes after them.", "values": {"sites": {"Sc1": {"Vzz_1e21_V_per_m2": -1.54, "asymmetry": 0.13, "isotope": "45Sc", "quadrupole_coupling_size_MHz": 8.19, "highest_NQR_line_MHz": 1.75}, "Sc2": {"Vzz_1e21_V_per_m2": 1.52, "asymmetry": 0.01, "isotope": "45Sc", "quadrupole_coupling_size_MHz": 8.07, "highest_NQR_line_MHz": 1.73}, "As": {"Vzz_1e21_V_per_m2": 0.3, "asymmetry": 0.67, "Vzz_axis": "at 14° to its shortest bond (to Sc)", "isotope": "75As", "quadrupole_coupling_size_MHz": 2.28, "highest_NQR_line_MHz": 1.22}, "P1": {"Vzz_1e21_V_per_m2": 0.14, "asymmetry": 0.75}, "P2": {"Vzz_1e21_V_per_m2": -0.17, "asymmetry": 0.87}, "S": {"Vzz_1e21_V_per_m2": -0.58, "asymmetry": 0.36, "isotope": "33S", "quadrupole_coupling_size_MHz": 0.979, "highest_NQR_line_MHz": 0.5}}}, "structure": {"cell": {"a": 6.527, "b": 3.769, "c": 6.537, "beta": 109.42}, "sites": [["Sc", "2m", 0.2469, 0, 0.7414], ["Sc", "2n", 0.253, 0.5, 0.2576], ["As", "1a", 0, 0, 0], ["P", "1f", 0, 0.5, 0.5], ["P", "1g", 0.5, 0, 0.5], ["S", "1e", 0.5, 0.5, 0]], "relaxed_in": "r²SCAN", "starting_structure": "a calculated one from the Alexandria database"}, "ground_state": {"method": "r²SCAN", "program": "dft", "energy_above_hull_meV_per_atom": 4, "magnetic_order": "none"}, "notes_on_the_results": {"notes": ["At As, a coarser mesh of k-points changes the gradient by 8%.", "By Löwdin's projections, As's p orbital along the axis of Vzz holds 1.39 electrons, and the two across it 1.38 each on average. These counts move charge from anions to cations, so they compare only between sites with like neighbours, and to about 0.03 electron. In our tests an imbalance of under 0.2 electron followed the gradient poorly.", "At Sc1, Sc2, P1, P2 and S, a coarser mesh of k-points may change the gradient by up to a quarter, or by 0.04 × 10²¹ V/m² where it is small.", "Where the asymmetry is near 1, Vzz's sign and axis say little."]}, "run_times": {"this_property": ["r²SCAN single point with electric field gradients, 2 runs (8 atoms): 14 s (1,152 k-points) and 33 s (2,662 k-points) on 16 vCPUs (AMD EPYC).", "r²SCAN single point (8 atoms, 616 k-points): 14 s on 16 vCPUs (AMD EPYC).", "Together these used 16 vCPU-minutes."]}}